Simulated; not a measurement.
{"formula": "GdFeB4", "space_group": "Pbam", "property": "magnetic ground state among collinear orders", "method": {"name": "r²SCAN", "program": "dft", "known_error": "On metals of V to Ni other than oxides and halides in our tests, it told rightly whether a magnet has a net moment or is an antiferromagnet in 82 of 96, made strong magnets' net moments 14% too large on average, and gave moments to 13 of 22 that have no magnetic order. Its competing phases and elements may have used one too. Put on one zero, their energies agreed within 0.13 meV per atom in nine of ten, but about one magnetic run in fifty ended in another state."}, "notes": ["The moments are spins alone, and a site's is that within a sphere whose radius is about 0.4 of its atom's shortest bond.", "Moments that are too large can reverse the polarisation's sign, as they do in iron.", "In our tests r²SCAN made most magnetic metals' net moments too large, a few by over half. A weak moment can be several times too large, and even a large one may not be real."], "caution": "Some of these results are doubtful; see the notes after them.", "values": {"magnetic_order": "ferrimagnetic", "kind_of_order_is_decided_in_this_method": true, "net_moment_μB_per_formula_unit": 5.46, "magnetisation_T": 1.09, "site_moments_μB": {"Gd": 6.96, "Fe": -1.74}, "spin_polarisation_at_fermi_level_percent": -21, "list_of_orders": [{"order": "the ground state's order (spins opposed in none of the Fe–Fe pairs at 4.84 Å, none of the Gd–Gd pairs at 3.74 Å, none at 3.76 Å and all of the Fe–Gd pairs at 3.06 Å)", "energy_meV_per_magnetic_atom": -28}, {"order": "spins opposed in none of the Fe–Fe pairs at 4.84 Å, half of the Gd–Gd pairs at 3.74 Å, half at 3.76 Å and 3/4 of the Fe–Gd pairs at 3.06 Å", "energy_meV_per_magnetic_atom": -20}, {"order": "spins opposed in all of the Fe–Fe pairs at 4.84 Å, all of the Gd–Gd pairs at 3.74 Å, none at 3.76 Å and 3/4 of the Fe–Gd pairs at 3.06 Å", "energy_meV_per_magnetic_atom": -17.1}, {"order": "parallel spins", "energy_meV_per_magnetic_atom": 0}]}, "structure": {"cell": {"a": 5.926, "b": 11.477, "c": 3.445}, "sites": [["Gd", "4g", 0.1266, 0.1505, 0], ["Fe", "4g", 0.1279, 0.4164, 0], ["B", "4h", 0.022, 0.6895, 0.5], ["B", "4h", 0.112, 0.5463, 0.5], ["B", "4h", 0.1401, 0.9669, 0.5], ["B", "4h", 0.2204, 0.8172, 0.5]], "relaxed_in": "r²SCAN", "starting_structure": "a calculated one from the Materials Project"}, "ground_state": {"method": "r²SCAN", "program": "dft", "energy_above_hull_meV_per_atom": 0}, "notes_on_the_results": {"notes": ["By their coarse meshes of k-points, the list's energies can be several meV off.", "The polarisation is averaged over about 0.1 eV, and is negative since it favours the minority spin.", "One compound that might be among its lowest competing phases, Gd₂Fe₇B₇ (from the Materials Project, space group Pccn, with 128 atoms in its primitive cell), went uncalculated, so the energy above the hull may be too low.", "Spins are parallel out to 2.45 Å, and opposed in all of the Fe–Gd pairs at 3.06 Å and in none of the Fe–Fe pairs at 3.45 Å.", "This is the lowest state found from 57 collinear starts. The list's distances and energies, per Gd or Fe atom, are from rougher runs with fewer k-points, on the structure relaxed from parallel spins. With the two compared states relaxed and with the full k-points, this state lies 28 meV per Gd or Fe atom below parallel spins. The list leaves out further states, from −15.2 up."]}}